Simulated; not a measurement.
{"formula": "NaCl2F8", "space_group": "C2/c", "property": "effective masses", "method": {"name": "r²SCAN without spin–orbit coupling or phonons, as the bare bands' conductivity masses, averaged over each edge's carriers at 300 K", "program": "The DFT code and BoltzTraP2 26.3.1"}, "notes": ["A carrier's mass is the harmonic mean over directions.", "The distance to the next band is the least at one k-point, among the states within 0.1 eV of the edge.", "The masses are averaged over magnetic domains.", "The moments are held in their order, which a real crystal may have lost at 300 K. Another order, even of nearly the same energy, can halve or double a heavy mass.", "Values are capped at 50 mₑ. A heavier mass is only rough, and the interpolation's noise can make it far too light.", "The remaining notes are on the crystal's structure and ground state.", "r²SCAN can choose the wrong magnetic order, or give one to a crystal that really has none."], "caution": "Some of these results are doubtful; see the notes after them.", "structure": {"cell": {"a": 6.578, "b": 10.491, "c": 9.919, "beta": 98.52}, "sites": [["Na", "4e", 0, 0.0353, 0.25], ["Cl", "8f", 0.0565, 0.2593, 0.5616], ["F", "8f", 0.0331, 0.3707, 0.0563], ["F", "8f", 0.0569, 0.1374, 0.0498], ["F", "8f", 0.1711, 0.1382, 0.6792], ["F", "8f", 0.1818, 0.3787, 0.6688]], "relaxed_in": "r²SCAN", "starting_structure": "a calculated one from the Alexandria database"}, "values": {"electron_mass_mₑ": "over 50", "electron_masses_by_direction_mₑ": {"at 20° from c": "over 50", "along b": "over 50", "at 20° from the normal to the bc plane": "over 50"}, "electron_density_of_states_mass_mₑ": 28, "effective_density_of_conduction_states_at_300_K_per_cm3": 3.7e+21, "distance_to_the_next_conduction_band_of_its_spin_eV": 0.0, "hole_mass_mₑ": "over 50", "hole_masses_by_direction_mₑ": {"at 2° from the normal to the ab plane": "over 50", "at 2° from a": "over 50", "along b": "over 50"}, "hole_density_of_states_mass_mₑ": 32, "effective_density_of_valence_states_at_300_K_per_cm3": 4.5e+21, "distance_to_the_next_valence_band_of_its_spin_eV": 0.0}, "ground_state": {"method": "r²SCAN", "program": "dft", "energy_above_hull_meV_per_atom": 71, "magnetic_order": "antiferromagnetic", "kind_of_order_is_decided_in_this_method": false}, "notes_on_the_results": {"notes": ["Electrons: 240 mₑ at 20° from c, 720 along b and 2300 at 20° from the normal to the bc plane, with a harmonic mean of 510. Their density-of-states mass, with all bands and valleys, is 27.8 mₑ. At the edge's own wavevector, the next band of its spin lies 0.02 eV higher. Among the states within 0.1 eV of the edge, that vertical distance falls to zero.", "Holes: 1400 mₑ at 2° from the normal to the ab plane, 1700 at 2° from a and 2000 along b, with a harmonic mean of 1700. Their density-of-states mass, with all bands and valleys, is 31.9 mₑ. At the edge's own wavevector, the next band of its spin lies 0.01 eV lower. Among the states within 0.1 eV of the edge, that vertical distance falls to zero.", "The gap of these bands, 0.64 eV, is well under HSE06's, 1.37, so their edges may be other states than the real ones, or have other shapes.", "The magnetic cell is twice as large as the crystal's primitive cell. That folds the bands, so the next band can be the same one, brought from another wavevector.", "The interpolation failed our checks on a uniform k-mesh of 96 points, so these masses are from one of 240, with any finer points near the band edges.", "The remaining notes are on the crystal's structure and ground state.", "The magnetic order is undecided, since the lowest states are too close to rank with confidence. Each spin is spread over several atoms or lies between them. The spin density's absolute value adds up to 1.09 μB per formula unit, and the moments within atomic spheres, without their signs, to 0.75. The state that counts as parallel spins has a net moment of 1.00 μB per formula unit.", "Where a spin is spread over several atoms, as here, the gap in r²SCAN was typically about half of HSE06's in our tests."], "on_the_method": {"known_error": "We have no test on magnets or on bands as narrow as its electrons' and holes', whose masses depend strongly on the functional, and whose real carriers often hop as small polarons."}}, "run_times": {"this_property": ["r²SCAN single point with band energies, 13 runs (44 atoms, 64 k-points, spin-polarised): from 66 s (bands at 1 k-point) to 6.5 min (bands at 160 k-points) on 16 vCPUs (Intel Xeon), summing to 40 min.", "BoltzTraP2, band interpolation and Boltzmann transport, 2 runs (44 atoms, 12 bands): 6 s (121 irreducible k-points) and 7 s (50 irreducible k-points) on 16 vCPUs.", "Together these used 11 vCPU-hours."]}}